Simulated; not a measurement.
{"formula": "HgZnSe2", "space_group": "I-42d", "property": "self-trapping of a carrier as a small polaron", "of": {"carrier": "electron"}, "method": {"name": "r²SCAN+rVV10 supercell at one k-point, searched from several distortions in PBEsol, with the carrier's self-interaction avoided by taking its energy from an orbital of the distorted, neutral cell and its forces from a run with a twentieth of it", "program": "VASP 6.6.1, with our DFT code for the permittivities", "known_error": "In 34 cases in oxides and halides, of which only three were free holes, it agreed with measurement on whether a carrier traps itself."}, "notes": ["A starting distortion around a single atom was calculated for Hg, and for no other element.", "The values leave out spin–orbit coupling."], "caution": "The crystal's structure or ground state is in some doubt; see the notes after the results.", "values": {"trapping_energy_eV": 0.0}, "structure": {"cell": {"a": 5.914, "c": 11.631}, "sites": [["Hg", "4a", 0, 0, 0], ["Zn", "4b", 0, 0, 0.5], ["Se", "8d", 0.2815, 0.25, 0.125]], "relaxed_in": "r²SCAN+rVV10", "starting_structure": "a calculated one from the Alexandria database"}, "ground_state": {"method": "r²SCAN+rVV10", "program": "our DFT code", "energy_above_hull_meV_per_atom": 17, "magnetic_order": "none"}, "notes_on_the_results": {"notes": ["The supercell has 48 atoms, and its images lie 11.0 Å apart. In that cell, at one mean-value k-point, away from Γ, VASP relaxed two starting distortions with PBEsol, in which none bound the electron, and then the likeliest of them with r²SCAN+rVV10. In r²SCAN+rVV10, at that k-point, the undistorted cell's lowest empty orbital is 57% on Se, 29% on Hg and 14% on Zn, counting only what lies within spheres about the atoms, which would miss much of it if it is s-like.", "No self-trapped electron was found. From the likeliest starting structure it spread too far to count as localised in both functionals, even when the forces that it exerts on the atoms were artificially increased. So the trapping energy is given as 0. A large polaron, wider than the cell, isn't ruled out.", "The remaining notes are on the crystal's structure and ground state.", "Only estimates put some other structures of this formula higher, so one may still be lower. They rest partly on a stored DFT result in our DFT code's r²SCAN, shifted by a fit to the scale of our DFT code's r²SCAN+rVV10, and partly on a structure that a learned potential relaxed, and DFT didn't.", "In r²SCAN+rVV10, a gap as narrow as this crystal's is often half the real one, or less."]}, "run_times": {"this_property": ["Our DFT code, r²SCAN single point, 2 runs (8 atoms): 8 s (75 k-points) and 15 s (200 k-points) on 4 vCPUs (AMD EPYC).", "Our DFT code, r²SCAN single point with band energies, 2 runs (8 atoms, 147 k-points): 8 s (bands at 3 k-points) and 23 s (bands at 70 k-points) on 4 vCPUs (AMD EPYC).", "Our DFT code, r²SCAN DFPT permittivity and Born charges with their ground state (8 atoms, 75 k-points): 23 min on 4 vCPUs (Intel Xeon).", "Our DFT code, r²SCAN DFPT Γ-point phonons with their ground state (8 atoms, 75 k-points): 12 min on 16 vCPUs (Intel Xeon).", "pydefect, finite-size charge corrections: 2 s on 4 vCPUs (AMD EPYC)."]}}